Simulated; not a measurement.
{"formula": "Ta5Co", "space_group": "Cmmm", "property": "optical response and colour of a metal", "method": {"name": "r²SCAN", "program": "dft", "known_error": "In our tests on 21 metals, its reflectance near 633 nm missed the measured one by 4 percentage points in the median, but by 19 to 28 in copper, TiN and AuAl₂, and in an earlier test by 38 in VN."}, "notes": ["The spectrum is that of independent particles, without local fields or spin–orbit coupling. The free electrons' damping isn't calculated, but taken as 0.1 eV. The transitions between bands are smeared by 0.1 eV, and their lifetimes, which would smooth peaks and dips, are left out.", "A reflectance is a flat surface's at normal incidence, and the colour is that of its mirror reflection in daylight. They and ε are means over polarisations. The film is free-standing and has that mean ε, and the sunlight is AM1.5G. The sphere is far smaller than the wavelength, and a value for a range is a mean over photon energy.", "These are the figures of the magnetic order that is given, and can change much with that order. The plasma energy and colour can be far off if the moments are false.", "The lowest plasmon is taken as the first energy at which ε₁ rises through zero with an ε₂ under 2, or under 5 if that zero is sharp. The strongest peak of energy loss can lie far higher. Over 8 eV ε₁ often grazes zero, so the plasmon can be many eV wide, and another zero could have counted. Its energy hasn't been tested against measurement.", "The remaining notes are on the crystal's structure and ground state.", "r²SCAN puts the magnetic metals Cr, Fe and Co too low in energy beside many of their compounds, so one that has been made can seem unstable, most of all where that element is among its competing phases.", "r²SCAN can give a metal moments that are too large, or that the real one lacks, and can choose the wrong order."], "caution": "The crystal's structure or ground state is in some doubt; see the notes after the results.", "values": {"unscreened_plasma_energy_of_free_electrons_eV": 5.57, "least_unscreened_plasma_energy_over_polarisations_eV": 4.94, "polarisation_of_plasmon_and_onset": "along c", "lowest_plasmon_eV": 21.74, "interband_onset_eV": null, "reflectance_percent": {"450 nm": 55, "550 nm": 56, "633 nm": 59, "650 nm": 60}, "permittivity_at_633_nm": {"ε1": -4.5, "ε2": 21}, "interband_ε2": {"0.5 eV": 93, "0.75 eV": 55, "1 eV": 42, "1.25 eV": 32, "1.5 eV": 28, "2 eV": 21, "3 eV": 15, "5 eV": 13}, "plasmonic_quality_−ε1/ε2_at_633_nm": 0.21, "colour_CIELAB": {"L*": 80, "a*": 1, "b*": 2, "C*": 2}, "sunlight_absorbed_by_an_opaque_piece_percent": 35, "daylight_through_a_10_nm_film_percent": 21, "width_of_hyperbolic_range_eV": 0.0, "absorption_of_a_small_sphere_in_water_um2_per_um3": {"400 to 700 nm": 14, "700 to 1350 nm": 4.2}, "mean_interband_ε2_from_800_to_2500_nm": 45}, "structure": {"cell": {"a": 4.623, "b": 13.466, "c": 3.249}, "sites": [["Ta", "2a", 0, 0, 0], ["Ta", "4i", 0, 0.3408, 0], ["Ta", "4j", 0, 0.1668, 0.5], ["Co", "2c", 0.5, 0, 0.5]], "relaxed_in": "r²SCAN", "starting_structure": "a calculated one from the Alexandria database"}, "ground_state": {"method": "r²SCAN", "program": "dft", "energy_above_hull_meV_per_atom": 96, "magnetic_order": "ferromagnetic"}, "notes_on_the_results": {"notes": ["The free electrons' plasma energy is 5.57 eV (5.2 along a, 4.9 along b and 6.4 along c). The plasmon is given for light polarised along c, where the crystal conducts best. That polarisation's ε₁ first rises through zero at 4.01 eV, but with an ε₂ of 11 that is too damped to count as a plasmon. The lowest zero that is sharp, or has little loss, is the plasmon at 21.74 eV.", "For light polarised along c, the ε₂ of the transitions between bands is already over 1 at 0.3 eV, the lowest energy that is looked at, so no onset is given. A clear window, in which it stays under 1 just above the plasmon, is looked for only where the plasmon lies under 5 eV.", "At 633 nm, depending on the polarisation, it reflects 58% along a, 56% along b and 63% along c, a contrast of 7 points.", "The absorption of a small sphere of it in water has no strong, clear peak between 0.5 and 5 eV, but rises to 38 μm² per μm³ by 5 eV. The sphere's plasmon needs ε₁ near −3.5 and a small ε₂.", "From 4.03 eV to 5.28 eV, ε₁ is negative for one polarisation and positive for another, and that is the widest of several such stretches. But to count as hyperbolic it has to be larger in size than ε₂ in both, and no such range is 0.05 eV wide. Within that stretch it comes nearest at 4.57 eV, where ε is 2.0 + 14i along a, −1.8 + 13i along b and 0.16 + 12i along c.", "The remaining notes are on the crystal's structure and ground state.", "A non-collinear magnetic order, of which none was calculated, is likely to be lower."]}, "run_times": {"this_property": ["r²SCAN single point with independent-particle optics (6 atoms, 864 k-points, 432-point k-mesh for the optics, 105 bands, k·p interpolation between the k-points, spin-polarised): 3.9 min on 4 vCPUs (Intel Xeon)."]}}